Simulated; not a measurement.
{"property": "adsorption energy", "adsorbate": "NH3", "adsorbate_name": "ammonia", "adsorbate_formula": "H3N", "surface": "Ru(0001), with a full layer of H in fcc hollows", "series": ["Adsorption of the hydrides of C, N, O and F on Ru(0001), with a full layer of H in fcc hollows, changing the element", "Adsorption of the hydrides of group 15 on Ru(0001), with a full layer of H in fcc hollows, changing the element", "Adsorption of ammonia and the methylamines on Ru(0001), with a full layer of H in fcc hollows, changing the number of methyl groups", "Adsorption of ammonia and the primary amines, RNH2, on Ru(0001), with a full layer of H in fcc hollows, changing the group R", "Adsorption of NHx on Ru(0001), with a full layer of H in fcc hollows, changing the number of H", "Adsorption of NH3 on Ru(0001), changing how the surface is ended"], "definition": "The energy of the slab with one adsorbate, less those of the relaxed clean slab and the free adsorbate, so that a negative one means binding. It has no zero-point, thermal or spin–orbit term.", "method": "Plane-wave PAW DFT, with a dipole correction and Gaussian smearing of 0.2 eV, extrapolated to none. r²SCAN+rVV10 relaxed the slabs at a cutoff of 570 eV with a shifted 2×2 mesh, and their energies are single points with a shifted 3×3 mesh. rev-vdW-DF2, vdW-DF2 and RPBE each relaxed the lowest structure and its references again, with no search of its own (so a looser form may be lower in it) and with the slab scaled to its own lattice, at 510 eV (570 for vdW-DF2). The free adsorbate is in a box, at Γ with 0.01 eV of smearing. The DFT code's cutoffs are the middle of a smooth edge, and its single points have its search for lower electronic states. The slab's runs have no spin.", "slab": "The slab was cut from the bulk crystal, with 4 atomic layers. The lowest 2 are held at the bulk's places. Its cell has 64 Ru and 16 H, and one adsorbate on one side, which is 0.99 per nm².", "search": "The learned potential PET-MAD with D3 and another learned potential proposed poses from 208 starts and 48 further moves. DFT took a few steps in 10 trials, and went on to relax 2. The search was for the whole molecule, and didn't look for its reactions, whose products may lie much lower. Starts were put in contact, so a barrier may lie between the gas and a structure here.", "known_errors": "This sort of face wasn't checked against measurements. On others r²SCAN+rVV10 mostly bound small adsorbates too strongly, with mean errors of 23% for atoms, radicals and CO on bare metals, 31% for other molecules there and 41% on bare conducting compounds. Against the RPA on its own structures, on Cu, Ru, Mo and TiN, r²SCAN+rVV10 bound molecules more strongly by 0.42 eV on average (44%, in 38 cases), and atoms and radicals by 0.45 eV (12%, in 17). rev-vdW-DF2 did so by 21% and 13%. In 70 random cases, two searches that were at least as thorough as this one differed by over 0.05 eV in five (by up to 1.2 eV, or about 50%), and in a sixth only one of them found a minimum with the molecule whole. So a lower structure is missed in a few per cent or more. In 25 cases, 1.3 to 2 times the area moved the energy by 0.02 eV on average (1%), and 0.19 at most. On ten metallic faces two more held layers moved CO's and O's energies by 0.06 eV on average (2%), and by 0.13 at most.", "adsorption_energy_eV": {"r²SCAN+rVV10": -0.4, "rev-vdW-DF2": -0.33, "vdW-DF2": -0.21, "RPBE": -0.02}, "agreement": "The 4 functionals agree on the sign. They span 0.38 eV, or 95% of r²SCAN+rVV10's value.", "in_r²SCAN+rVV10": {"geometry": {"about": "A bond here is a distance within 0.4 Å of the sum of two covalent radii, or 0.3 Å with H.", "binding": "Its N is bonded to 1 Ru of the surface.", "bonds_to_the_surface": {"adsorbate N (which had bonds to 3 H) to surface Ru (which had 3 H among its neighbours)": {"ang": [2.35], "bond_index_ICOBI": [0.25]}}, "height_of_its_lowest_N_over_the_outermost_Ru_ang": 2.46, "its_most_changed_bonds_free_and_adsorbed_ang": {"N–H": [[1.013, 1.015], [1.013, 1.015], [1.013, 1.015]]}, "angles_free_and_adsorbed_deg": {"at its bonded N": [[106.4, 106.5, 106.5], [108.9, 108.9, 108.9]]}, "largest_move_in_the_slab_but_for_H_ang": {"Ru": 0.1}, "shortest_distance_to_its_periodic_images_ang": 9.14}, "parts_of_the_energy_eV": {"straining_the_slab": 0.25, "straining_the_adsorbate": 0.01, "joining_the_two_in_those_shapes": -0.66}, "rVV10's_term_within_the_whole_eV": -0.18, "bader_charges_e": {"net_on_the_adsorbate's_atoms": 0.14, "at_its_closest_bonds_before_and_after": {"adsorbate N (which had bonds to 3 H)": [-1.05, -1.06], "surface Ru (which had 3 H among its neighbours)": [0.21, 0.33]}}, "dipole_of_the_free_adsorbate_debye": 1.5, "work_function_clean_and_covered_eV": [5.08, 4.15], "d_band_centre_of_the_clean_site_from_the_fermi_level_eV": {"Ru": -1.82}, "vibrations": {"about": "Harmonic and unscaled. The slab is fixed. Modes against the surface are rough, and those under 100 cm⁻¹ aren't listed.", "free_per_cm": [3594, 3594, 3467, 1668, 1667, 1039], "adsorbed_per_cm": [3567, 3566, 3426, 1638, 1637, 1146, 586, 585, 235, 200, 161, 161], "change_of_zero_point_energy_on_adsorption_eV": 0.12}, "structure": {"about": "In Å, from the slab's nearest atom, with z along the outward normal.", "cell_ang": [[10.788, 0.0, 0.0], [-5.394, 9.343, 0.0], [0.0, 0.0, 24.0]], "adsorbate": ["N -1.54 0.89 1.46", "H -2.37 1.37 1.80", "H -1.54 -0.07 1.81", "H -0.72 1.37 1.81"], "nearest_atoms_of_the_slab": ["H 0.00 0.00 0.00", "H -3.08 -0.01 0.00", "H -1.53 2.67 0.00", "Ru -1.53 0.89 -0.90", "H -4.20 2.42 0.05", "H -1.53 -2.19 0.05", "H 1.13 2.42 0.05", "Ru -2.89 3.23 -1.00", "Ru -4.24 0.89 -1.00", "Ru -0.17 3.23 -1.00", "Ru -2.89 -1.47 -1.00", "Ru -0.18 -1.47 -1.01", "Ru 1.18 0.89 -1.01", "H -5.59 0.11 0.03", "H -4.22 -2.24 0.03", "H -0.17 4.78 0.03", "H -2.89 4.78 0.03"]}}, "as_the_other_functionals_relaxed_it": {"rev-vdW-DF2": {"lattice_longer_by_percent": 0.5, "bond_from_its_N_to_Ru_ang": 2.38}, "vdW-DF2": {"lattice_longer_by_percent": 3.6, "binding": "Its N is near enough to the surface's Ru for a long or partial bond.", "distance_from_its_N_to_Ru_ang": 2.58}, "RPBE": {"lattice_longer_by_percent": 1.4, "binding": "No atom of it is within bonding distance of the surface, and it has no ordinary hydrogen bond.", "distance_from_its_H_to_Ru_ang": 4.29}}, "orbital_levels_from_the_vacuum_eV": {"about": "An empty level within 1.2 eV of the vacuum is left out.", "r²SCAN+rVV10": {"free_adsorbate": {"highest_filled": -6.49}}}, "runs_below": "They are those on the slab with its adsorbate, and any that ran out of memory. The references' had like inputs, and are left out with their warnings. The first steps were stopped after six on purpose, which the DFT code can call a failure.", "run_times": ["relaxations with a learned potential, and not DFT (84 atoms): 10 s on one shared H100.", "search for poses with the learned potential PET-MAD-S 1.6.0 and D3 (84 atoms): 531 s on 16 vCPUs (AMD EPYC).", "r²SCAN+rVV10 first steps from several poses in the DFT code, 3 runs (84 atoms): 337 to 821 s each on 8 vCPUs (AMD EPYC).", "r²SCAN+rVV10 relaxation (84 atoms): 147 s on 8 vCPUs (AMD EPYC).", "r²SCAN+rVV10 forces at displaced structures, for vibrations, in the DFT code (84 atoms): 1,709 s on 8 vCPUs (AMD EPYC).", "r²SCAN+rVV10 single point (84 atoms): 878 s on 8 vCPUs (AMD EPYC).", "rev-vdW-DF2 relaxation (84 atoms): 133 s on 8 vCPUs (AMD EPYC).", "rev-vdW-DF2 single point (84 atoms): 109 s on 8 vCPUs (AMD EPYC).", "vdW-DF2 relaxation (84 atoms): 124 s on 8 vCPUs (AMD EPYC).", "vdW-DF2 single point (84 atoms): 103 s on 8 vCPUs (AMD EPYC).", "RPBE relaxation (84 atoms): 614 s on 8 vCPUs (AMD EPYC).", "RPBE single point (84 atoms): 116 s on 8 vCPUs (AMD EPYC)."]}